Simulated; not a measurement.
{"formula": "SrMoF5", "space_group": "C2/c", "property": "Bader charges", "method": {"name": "r²SCAN+U (U = 2.7 eV on Mo), with Bader's analysis of the density", "program": "our DFT code", "known_error": "In our tests on over 100 crystals, our DFT code's and VASP's mean charges of an element differed by 0.01 e in the median, and by about 0.3 e at most, in perchlorates, where our DFT code's match a calculation with all the electrons."}, "notes": ["A Bader charge is not an oxidation state: in a salt it's usually smaller, and in an alloy it also counts how the atoms share the space.", "Our own script averages the atoms' charges, and gives any maximum of the density on a bond between two like atoms of a non-metal or metalloid to those atoms.", "The remaining notes are on the crystal's structure and ground state.", "The gap in r²SCAN+U may be too narrow, but a U on Mo or W can also open a gap in a crystal that is really a metal.", "r²SCAN+U can choose the wrong magnetic order, or give one to a crystal that really has none."], "caution": "The crystal's structure or ground state is in some doubt; see the notes after the results.", "values": {"mean_charges_e": {"Sr": 1.76, "Mo": 2.16, "F": -0.78}, "mean_basin_volumes_Å3": {"Sr": 17.5, "Mo": 12.9, "F": 15.5}}, "structure": {"cell": {"a": 6.599, "b": 9.137, "c": 8.836, "beta": 125.57}, "sites": [["Sr", "4e", 0, 0.1348, 0.25], ["Mo", "4c", 0.25, 0.25, 0], ["F", "4e", 0, 0.86, 0.25], ["F", "8f", -0.0503, 0.3067, 0.0043], ["F", "8f", 0.235, 0.0666, 0.1233]], "relaxed_in": "r²SCAN+U (U = 2.7 eV on Mo)", "starting_structure": "a calculated one from the Alexandria database"}, "ground_state": {"method": "r²SCAN+U", "program": "our DFT code", "energy_above_hull_meV_per_atom": 51, "magnetic_order": "antiferromagnetic"}, "notes_on_the_results": {"notes": ["The remaining notes are on the crystal's structure and ground state.", "The crystal's relaxation moved far from the starting structure.", "Started from a learned potential's guess instead, DFT relaxes the crystal into another form, with space group C2/c and 13.50 Å³ per atom, which is 31 meV per atom lower, and which the energy above the hull doesn't count.", "Another structure of this formula, one built by analogy in space group C2/c too but with its atoms arranged differently, lies 26 meV per atom below the crystal."]}, "run_times": {"this_property": ["Our DFT code, r²SCAN+U single point with Bader charges (14 atoms, 192 k-points, spin-polarised): 32 s on 16 vCPUs (AMD EPYC)."]}}